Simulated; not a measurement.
{"series": "Ions by the loss of OEt from S(OEt)X, in the gas", "what_changes": "the ligand X", "about": "These values are gathered from the members' own records, and the series may have further members that aren't given here. A pair of members is compared in the methods that have both. The methods disagree on it if two put it in opposite orders, each by more than any stated margin, and it's otherwise too close to tell if one is within that margin. Signs are counted likewise. A percentage is null where the mean size is within the margin. Agreement between methods doesn't show that they're right.", "quantities": [{"quantity": "the threshold at 0 K of dissociative attachment, with the electron on what is lost, in eV", "methods_and_checks": ["A threshold is the least energy that an electron has to bring for the parts at rest, with no barrier or resonance calculated, and a negative one means that the step gives out energy. Single points in PySCF, in a triple-zeta basis with diffuse functions (quadruple zeta for CCSD(T)), on ωB97X-D3(BJ) structures, with a shared spin–orbit shift and, unless the value is vertical, zero-point energy. A member may never have been made. Each ion has the lowest form that any start reached. Other isomers weren't searched for, and may lie lower. Thresholds of attachment aren't checked against measurements."], "members": [{"member": "e⁻ + SH(OEt) → SH + OEt⁻ (X = H)", "ωB97M-V": 0.98, "PBE0-D3(BJ)": 0.93, "r²SCAN-D4": 0.8, "B2GP-PLYP-D3(BJ)": 0.87, "CCSD(T)": 0.89}, {"member": "e⁻ + S(OH)(OEt) → S(OH) + OEt⁻ (X = OH, hydroxo)", "ωB97M-V": 1.18, "PBE0-D3(BJ)": 1.12, "r²SCAN-D4": 1.03, "B2GP-PLYP-D3(BJ)": 1.08, "CCSD(T)": 1.12}, {"member": "e⁻ + S(OEt)2 → S(OEt) + OEt⁻ (X = OEt, ethoxo)", "ωB97M-V": 1.13, "PBE0-D3(BJ)": 1.07, "r²SCAN-D4": 0.98, "B2GP-PLYP-D3(BJ)": 1.03, "CCSD(T)": 1.1}], "agreement": {"margin": 0.05, "all methods": {"on_each_member's_sign": {"agree": 3, "disagree": 0}, "on_each_pair's_order": {"agree": 2, "disagree": 0, "too_close_to_tell": 1}}, "PBE0-D3(BJ) against ωB97M-V": {"on_each_member's_sign": {"agree": 3, "disagree": 0}, "on_each_pair's_order": {"agree": 2, "disagree": 0, "too_close_to_tell": 1}, "mean_difference": -0.0567, "mean_absolute_difference_as_percent_of_the_mean_size": 5.2, "mean_absolute_difference_in_changes_between_members_as_percent_of_their_mean_size": 5.0}, "r²SCAN-D4 against ωB97M-V": {"on_each_member's_sign": {"agree": 3, "disagree": 0}, "on_each_pair's_order": {"agree": 2, "disagree": 0, "too_close_to_tell": 1}, "mean_difference": -0.16, "mean_absolute_difference_as_percent_of_the_mean_size": 14.6, "mean_absolute_difference_in_changes_between_members_as_percent_of_their_mean_size": 15.0}, "B2GP-PLYP-D3(BJ) against ωB97M-V": {"on_each_member's_sign": {"agree": 3, "disagree": 0}, "on_each_pair's_order": {"agree": 2, "disagree": 0, "too_close_to_tell": 1}, "mean_difference": -0.103, "mean_absolute_difference_as_percent_of_the_mean_size": 9.4, "mean_absolute_difference_in_changes_between_members_as_percent_of_their_mean_size": 5.0}, "CCSD(T) against ωB97M-V": {"on_each_member's_sign": {"agree": 3, "disagree": 0}, "on_each_pair's_order": {"agree": 2, "disagree": 0, "too_close_to_tell": 1}, "mean_difference": -0.06, "mean_absolute_difference_as_percent_of_the_mean_size": 5.5, "mean_absolute_difference_in_changes_between_members_as_percent_of_their_mean_size": 30.0}}}, {"quantity": "the threshold at 0 K of dissociative ionisation, in eV", "methods_and_checks": ["A threshold is the least energy that an electron has to bring for the parts at rest, with no barrier or resonance calculated, and a negative one means that the step gives out energy. Single points in PySCF, in a triple-zeta basis with diffuse functions (quadruple zeta for CCSD(T)), on ωB97X-D3(BJ) structures, with a shared spin–orbit shift and, unless the value is vertical, zero-point energy. A member may never have been made. Each ion has the lowest form that any start reached. Other isomers weren't searched for, and may lie lower. The check that follows covers only the members that are marked as within it. On 16 measured thresholds of dissociative ionisation (of halomethanes, three hydrides and three carbonyls), ωB97M-V is off by a mean of 0.25 eV (2.1%), which passes the limit of 3% that was set beforehand, as do its trends."], "members": [{"member": "e⁻ + SH(OEt) → SH⁺ + OEt + 2 e⁻ (X = H)", "note": "OEt keeps 1 imaginary mode, of up to 64i cm⁻¹, which pushing the atoms that way didn't remove.", "ωB97M-V": 12.92, "PBE0-D3(BJ)": 12.75, "r²SCAN-D4": 12.67, "B2GP-PLYP-D3(BJ)": 12.76, "CCSD(T)": 12.89}, {"member": "e⁻ + S(OH)(OEt) → S(OH)⁺ + OEt + 2 e⁻ (X = OH, hydroxo)", "note": "OEt keeps 1 imaginary mode, of up to 64i cm⁻¹, which pushing the atoms that way didn't remove.", "ωB97M-V": 12.15, "PBE0-D3(BJ)": 11.95, "r²SCAN-D4": 11.84, "B2GP-PLYP-D3(BJ)": 12.04, "CCSD(T)": 12.22}, {"member": "e⁻ + S(OEt)2 → S(OEt)⁺ + OEt + 2 e⁻ (X = OEt, ethoxo)", "note": "OEt keeps 1 imaginary mode, of up to 64i cm⁻¹, which pushing the atoms that way didn't remove.", "ωB97M-V": 11.34, "PBE0-D3(BJ)": 11.13, "r²SCAN-D4": 10.98, "B2GP-PLYP-D3(BJ)": 11.2, "CCSD(T)": 11.45}], "agreement": {"margin": 0.05, "all methods": {"on_each_member's_sign": {"agree": 3, "disagree": 0}, "on_each_pair's_order": {"agree": 3, "disagree": 0}}, "PBE0-D3(BJ) against ωB97M-V": {"on_each_member's_sign": {"agree": 3, "disagree": 0}, "on_each_pair's_order": {"agree": 3, "disagree": 0}, "mean_difference": -0.193, "mean_absolute_difference_as_percent_of_the_mean_size": 1.6, "mean_absolute_difference_in_changes_between_members_as_percent_of_their_mean_size": 2.5}, "r²SCAN-D4 against ωB97M-V": {"on_each_member's_sign": {"agree": 3, "disagree": 0}, "on_each_pair's_order": {"agree": 3, "disagree": 0}, "mean_difference": -0.307, "mean_absolute_difference_as_percent_of_the_mean_size": 2.5, "mean_absolute_difference_in_changes_between_members_as_percent_of_their_mean_size": 7.0}, "B2GP-PLYP-D3(BJ) against ωB97M-V": {"on_each_member's_sign": {"agree": 3, "disagree": 0}, "on_each_pair's_order": {"agree": 3, "disagree": 0}, "mean_difference": -0.137, "mean_absolute_difference_as_percent_of_the_mean_size": 1.1, "mean_absolute_difference_in_changes_between_members_as_percent_of_their_mean_size": 3.2}, "CCSD(T) against ωB97M-V": {"on_each_member's_sign": {"agree": 3, "disagree": 0}, "on_each_pair's_order": {"agree": 3, "disagree": 0}, "mean_difference": 0.05, "mean_absolute_difference_as_percent_of_the_mean_size": 0.6, "mean_absolute_difference_in_changes_between_members_as_percent_of_their_mean_size": 8.9}}}, {"quantity": "the threshold at 0 K of dissociative attachment, with the electron on what remains, in eV", "methods_and_checks": ["A threshold is the least energy that an electron has to bring for the parts at rest, with no barrier or resonance calculated, and a negative one means that the step gives out energy. Single points in PySCF, in a triple-zeta basis with diffuse functions (quadruple zeta for CCSD(T)), on ωB97X-D3(BJ) structures, with a shared spin–orbit shift and, unless the value is vertical, zero-point energy. A member may never have been made. Each ion has the lowest form that any start reached. Other isomers weren't searched for, and may lie lower. Thresholds of attachment aren't checked against measurements."], "members": [{"member": "e⁻ + SH(OEt) → SH⁻ + OEt (X = H)", "note": "OEt keeps 1 imaginary mode, of up to 64i cm⁻¹, which pushing the atoms that way didn't remove.", "ωB97M-V": 0.26, "PBE0-D3(BJ)": 0.2, "r²SCAN-D4": 0.09, "B2GP-PLYP-D3(BJ)": 0.29, "CCSD(T)": 0.3}, {"member": "e⁻ + S(OH)(OEt) → S(OH)⁻ + OEt (X = OH, hydroxo)", "note": "OEt keeps 1 imaginary mode, of up to 64i cm⁻¹, which pushing the atoms that way didn't remove.", "ωB97M-V": 1.15, "PBE0-D3(BJ)": 1.11, "r²SCAN-D4": 1.06, "B2GP-PLYP-D3(BJ)": 1.17, "CCSD(T)": 1.17}, {"member": "e⁻ + S(OEt)2 → S(OEt)⁻ + OEt (X = OEt, ethoxo)", "note": "OEt keeps 1 imaginary mode, of up to 64i cm⁻¹, which pushing the atoms that way didn't remove.", "ωB97M-V": 1.02, "PBE0-D3(BJ)": 0.98, "r²SCAN-D4": 0.92, "B2GP-PLYP-D3(BJ)": 1.05, "CCSD(T)": 1.07}], "agreement": {"margin": 0.05, "all methods": {"on_each_member's_sign": {"agree": 3, "disagree": 0}, "on_each_pair's_order": {"agree": 3, "disagree": 0}}, "PBE0-D3(BJ) against ωB97M-V": {"on_each_member's_sign": {"agree": 3, "disagree": 0}, "on_each_pair's_order": {"agree": 3, "disagree": 0}, "mean_difference": -0.0467, "mean_absolute_difference_as_percent_of_the_mean_size": 5.8, "mean_absolute_difference_in_changes_between_members_as_percent_of_their_mean_size": 2.2}, "r²SCAN-D4 against ωB97M-V": {"on_each_member's_sign": {"agree": 3, "disagree": 0}, "on_each_pair's_order": {"agree": 3, "disagree": 0}, "mean_difference": -0.12, "mean_absolute_difference_as_percent_of_the_mean_size": 14.8, "mean_absolute_difference_in_changes_between_members_as_percent_of_their_mean_size": 9.0}, "B2GP-PLYP-D3(BJ) against ωB97M-V": {"on_each_member's_sign": {"agree": 3, "disagree": 0}, "on_each_pair's_order": {"agree": 3, "disagree": 0}, "mean_difference": 0.0267, "mean_absolute_difference_as_percent_of_the_mean_size": 3.3, "mean_absolute_difference_in_changes_between_members_as_percent_of_their_mean_size": 1.1}, "CCSD(T) against ωB97M-V": {"on_each_member's_sign": {"agree": 3, "disagree": 0}, "on_each_pair's_order": {"agree": 3, "disagree": 0}, "mean_difference": 0.0367, "mean_absolute_difference_as_percent_of_the_mean_size": 4.5, "mean_absolute_difference_in_changes_between_members_as_percent_of_their_mean_size": 3.4}}}]}